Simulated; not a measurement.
{"formula": "Rb2TiHF7", "space_group": "P2_1/m", "property": "spin–orbit splittings at the band edges", "method": {"name": "r²SCAN with spin–orbit coupling", "program": "dft", "known_error": "In our tests on 11 semiconductors with no atom heavier than tellurium, r²SCAN's split-off energies were typically 5% under the measured ones (in Carrier and Wei, arXiv:cond-mat/0403409), while its gaps are usually too narrow, and its spin splittings have had only one test against measurement (Sakano et al., arXiv:1205.3005)."}, "notes": ["The bands, and so the gap, were made self-consistent with spin–orbit coupling, with no atom moved.", "The crystal has an inversion, which with time reversal keeps every level twofold, so no band's spins are split.", "Coordinates of k are in the reciprocal axes of the conventional cell.", "The remaining notes are on the crystal's structure and ground state.", "The gap of a halide in r²SCAN is typically 25 to 35% too narrow, by our tests."], "values": {"r²SCAN_gap_without_the_coupling_eV": 5.56, "r²SCAN_gap_with_the_coupling_eV": 5.55, "valence_top_at": "zone-boundary point k = (0, 0, 0.5)", "conduction_bottom_at": "near k = (0.5, 0.42, 0)", "valence_spin_splitting_meV": 0, "valence_spin_splitting_coefficient_α_eV_Å": 0, "conduction_spin_splitting_meV": 0, "conduction_spin_splitting_coefficient_α_eV_Å": 0}, "structure": {"cell": {"a": 6.512, "b": 6.108, "c": 9.057, "beta": 99.97}, "sites": [["Rb", "2e", 0.1771, 0.25, 0.1613], ["Rb", "2e", 0.7681, 0.25, 0.5117], ["Ti", "2e", 0.3076, 0.25, 0.7135], ["H", "2e", 0.6482, 0.25, 0.9485], ["F", "2e", 0.2187, 0.25, 0.5048], ["F", "2e", 0.4136, 0.25, 0.9232], ["F", "2e", 0.7966, 0.25, 0.9506], ["F", "4f", 0.1104, 0.0352, 0.73], ["F", "4f", 0.4971, 0.5335, 0.3109]], "relaxed_in": "r²SCAN", "starting_structure": "a guess, made by putting other elements into another crystal's structure, and relaxing or resizing it with learned potentials"}, "ground_state": {"method": "r²SCAN", "program": "dft", "energy_above_hull_meV_per_atom": 1, "magnetic_order": "none"}, "notes_on_the_results": {"notes": ["Without the coupling, neither edge is a threefold level that lies clear of the other bands, so no split-off energy is given."]}, "run_times": {"this_property": ["r²SCAN+SOC single point with band energies (22 atoms, 36 k-points, with a search for the band edges over many further k-points): 28 s on 16 vCPUs (Intel Xeon)."]}}